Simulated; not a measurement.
{"formula": "C10H5Cl4NS2", "space_group": "P2_1", "property": "band gap under pressure", "method": {"name": "r²SCAN+rVV10, from cells of slightly less and more volume with the shape and atoms relaxed, at 0 K", "program": "dft", "known_error": "In our tests of r²SCAN on nine mostly stiff crystals without moments, the gap's dE/d ln V was on average 1.0 eV from the measured one and its dE/dP 7 meV per GPa, though a soft crystal's error per GPa can be many times that."}, "notes": ["Its molecules, chains or layers are only weakly bound to one another, so the modulus, and any slope per GPa, is rough.", "The remaining notes are on the crystal's structure and ground state.", "In a crystal of molecules, the gap in r²SCAN+rVV10 was typically 35 to 45% narrower than by G₀W₀ in our tests."], "caution": "Some of these results are doubtful; see the notes after them.", "structure": {"cell": {"a": 10.168, "b": 6.011, "c": 10.559, "beta": 101.89}, "sites": [["C", "2a", 0.0636, 0, 0.37], ["C", "2a", 0.0686, 0.491, 0.7166], ["C", "2a", 0.1179, 0.8149, 0.4427], ["C", "2a", 0.1382, 0.1972, 0.382], ["C", "2a", 0.1472, 0.3028, 0.7471], ["C", "2a", 0.2407, 0.6408, 0.8502], ["C", "2a", 0.2431, 0.8255, 0.5247], ["C", "2a", 0.2631, 0.2104, 0.4643], ["C", "2a", 0.2585, 0.8753, 0.0779], ["C", "2a", 0.3146, 0.0237, 0.535], ["H", "2a", 0.0617, 0.6609, 0.4369], ["H", "2a", 0.0974, 0.3397, 0.3242], ["H", "2a", 0.1261, 0.133, 0.7154], ["H", "2a", 0.2844, 0.6825, 0.5817], ["H", "2a", 0.3215, 0.362, 0.4719], ["N", "2a", 0.1238, 0.6818, 0.7754], ["S", "2a", 0.2915, 0.3669, 0.8523], ["S", "2a", 0.3453, 0.8351, 0.9437], ["Cl", "2a", 0.1003, 1.009, 0.0304], ["Cl", "2a", 0.2328, 0.618, 0.1538], ["Cl", "2a", 0.3695, 0.0494, 0.1871], ["Cl", "2a", 0.47, 0.0395, 0.6399]], "relaxed_in": "r²SCAN+rVV10", "starting_structure": "a measured one from the Crystallography Open Database"}, "values": {"gap_slope_with_pressure_meV_per_GPa": -91.7, "gap_slope_with_log_volume_eV": 0.97, "least_direct_gap_slope_with_log_volume_eV": 0.63, "hydrostatic_bulk_modulus_GPa": 10.6}, "ground_state": {"method": "r²SCAN+rVV10", "program": "dft", "energy_above_hull_meV_per_atom": 298, "band_gap_eV": 2.74, "magnetic_order": "none"}, "notes_on_the_results": {"notes": ["With 2% less and more volume (steps of 0.02 in ln V), and the shape and atoms relaxed, the pressure changes by +0.23 and −0.19 GPa, which is a bulk modulus of 10.6 GPa. Each 1% of volume changes a by 0.40%, b by 0.26% and c by 0.39%, and the angles too.", "The r²SCAN+rVV10 gap changes by −20 meV when squeezed and by +19 meV when stretched, so dE/d ln V is 0.97 eV and dE/dP is −91.7 meV per GPa.", "The least direct gap changes by −13 meV when squeezed and by +13 meV when stretched, so its dE/d ln V is 0.63 eV and its dE/dP is −59.6 meV per GPa.", "Its elastic constants didn't settle whether the structure is mechanically stable, and these results are for it with its symmetry kept.", "A slope of under 1 eV in the volume is within the method's error, so even its sign is unsure.", "The remaining notes are on the crystal's structure and ground state.", "Its volume ends 6% smaller than in the measured structure from which it began. The calculation leaves out thermal and zero-point expansion."]}, "run_times": {"this_property": ["r²SCAN+rVV10 relaxation in a fixed cell, 9 runs (44 atoms, 60 k-points): from 14 s (1 step) to 2.3 min (9 steps) on 16 vCPUs, summing to 14 min.", "r²SCAN+rVV10 single point with band energies, 3 runs (44 atoms, 18 k-points, bands at 30 k-points): 10 to 23 s each on 16 vCPUs, summing to 51 s.", "Together these used 3.9 vCPU-hours."]}}